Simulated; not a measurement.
{"formula": "MgCdTe2", "space_group": "Cm", "property": "Seebeck coefficient against doping and temperature", "of": {"carriers": "electrons"}, "method": {"name": "Boltzmann equation at a constant relaxation time, on HSE06's bands with spin–orbit coupling, as our own script fitted them to its levels and r²SCAN's", "program": "The DFT code and BoltzTraP2 26.3.1"}, "notes": ["BoltzTraP2 interpolated the bands from 277 k-points that symmetry leaves distinct, and misses further points near the edges by about 1 meV.", "Each mass is that of one parabolic band with as many electrons and the same conductivity or Seebeck coefficient.", "The values without an axis are for grains of all orientations side by side. In so low a symmetry the axes are the conductivity's principal ones, which are found anew at each doping and temperature.", "While one sign of carrier conducts, the coefficient depends on how the relaxation time changes with energy, and not on its length. The second set of values has scattering in proportion to the density of states, which in doped crystals missed measurements by more, nearly always falling short, and sometimes had the wrong sign.", "Doping only moves the Fermi level in the static crystal's bands, which is crude at 10²¹ per cm³. Phonon drag and polarons are left out, and whether the crystal can be so doped or so heated isn't calculated.", "The remaining notes are on the crystal's structure and ground state.", "The gap in r²SCAN+rVV10 is typically 20 to 30% too narrow, by our tests.", "With spin–orbit coupling a gap in r²SCAN+rVV10 is usually too narrow, so it needn't be nearer the real one than the gap without."], "caution": "Some of these results are doubtful; see the notes after them.", "structure": {"cell": {"a": 15.197, "b": 4.586, "c": 7.92, "beta": 100.07}, "sites": [["Mg", "2a", 0, 0, 0], ["Mg", "2a", 0.2507, 0, 0.7508], ["Cd", "2a", 0.5011, 0, 0.5003], ["Cd", "2a", 0.7504, 0, 0.2471], ["Te", "2a", 0.065, 0, 0.6922], ["Te", "2a", 0.3123, 0, 0.4398], ["Te", "2a", 0.5613, 0, 0.1826], ["Te", "2a", 0.814, 0, 0.9322]], "relaxed_in": "r²SCAN+rVV10", "starting_structure": "a calculated one from the Alexandria database"}, "values": {"net_doping_per_cm3": [1e+18, 1e+19, 1e+20, 1e+21], "seebeck_coefficient_microvolt_per_K": {"300 K": [-255, -95, -25, null], "600 K": [-345, -163, -51, null], "900 K": [-402, -213, -80, null]}, "seebeck_coefficient_with_scattering_by_density_of_states_microvolt_per_K": {"300 K": [-206, -60, -6, null], "600 K": [-290, -114, -11, null], "900 K": [-341, -155, -20, null]}, "seebeck_coefficient_by_axis_microvolt_per_K": {"best conducting": {"300 K": [-256, -95, -26, null], "600 K": [-346, -164, -54, null], "900 K": [-403, -215, -86, null]}, "second": {"300 K": [-256, -95, -25, null], "600 K": [-346, -164, -51, null], "900 K": [-402, -214, -81, null]}, "third": {"300 K": [-255, -94, -24, null], "600 K": [-344, -162, -47, null], "900 K": [-399, -210, -71, null]}}, "conductivity_over_relaxation_time_1e18_per_ohm_m_s": {"300 K": [0.18, 1.6, 12, null], "600 K": [0.16, 1.6, 12, null], "900 K": [0.15, 1.5, 11, null]}, "conductivity_over_relaxation_time_by_axis_1e18_per_ohm_m_s": {"best conducting": {"300 K": [0.18, 1.7, 13, null], "600 K": [0.17, 1.6, 13, null], "900 K": [0.16, 1.6, 12, null]}, "second": {"300 K": [0.17, 1.6, 12, null], "600 K": [0.16, 1.5, 12, null], "900 K": [0.15, 1.4, 11, null]}, "third": {"300 K": [0.17, 1.6, 11, null], "600 K": [0.16, 1.5, 11, null], "900 K": [0.14, 1.4, 10, null]}}, "fermi_level_above_the_conduction_band_bottom_eV": {"300 K": [0.0, 0.1, 0.41, null], "600 K": [-0.08, 0.08, 0.4, null], "900 K": [-0.17, 0.04, 0.38, null]}, "conductivity_mass_in_electron_masses": {"300 K": [0.16, 0.17, 0.24, null], "600 K": [0.17, 0.18, 0.24, null], "900 K": [0.19, 0.19, 0.25, null]}, "seebeck_mass_in_electron_masses": {"300 K": [0.15, 0.16, 0.18, null], "600 K": [0.16, 0.16, 0.18, null], "900 K": [0.16, 0.17, 0.2, null]}, "highest_power_factor_over_relaxation_time_1e10_W_per_m_K2_s": {"300 K": 1.6, "600 K": 4.2, "900 K": 7.7}, "doping_at_that_power_factor_per_cm3": {"300 K": 5e+18, "600 K": 2e+19, "900 K": 2e+20}, "seebeck_coefficient_at_that_power_factor_microvolt_per_K": {"300 K": -130, "600 K": -135, "900 K": -69}, "with_a_coefficient_of_at_least_100_microvolt_per_K": {"highest_power_factor_over_relaxation_time_1e10_W_per_m_K2_s": {"900 K": 7.6}, "doping_at_that_power_factor_per_cm3": {"900 K": 3e+19}, "seebeck_coefficient_at_that_power_factor_microvolt_per_K": {"900 K": -134}}, "gap_of_these_bands_eV": 2.12}, "ground_state": {"method": "r²SCAN+rVV10", "program": "dft", "energy_above_hull_meV_per_atom": 2, "magnetic_order": "none"}, "notes_on_the_results": {"notes": ["The bands are r²SCAN's, corrected by a fit to HSE06's own levels at 37 k-points. Near the edges the fit misses a point that is left out of it by about 1 meV, on average.", "The bands have a gap of 2.12 eV, against a gap of 1.85 eV in r²SCAN with spin–orbit coupling.", "Within 0.3 eV of their bottom, the conduction bands have minima at Γ (one valley).", "A null Seebeck coefficient at one doping is where the Fermi level would lie over 0.5 eV beyond the gap, which wasn't calculated.", "The highest power factor is sought among the dopings of 10¹⁷ to 10²¹ per cm³ that give the coefficient the carriers' own sign, and leave the Fermi level within 0.5 eV of the gap. At 900 K it is still rising at one of those limits. At 900 K its coefficient is under 100 μV/K in size, so the carriers' own conduction of heat would leave a poor thermoelectric."], "on_the_method": {"known_error": "In our only tests with gaps over 1 eV in r²SCAN, on three oxides and TiCoSb, whose gaps reach 2.2 eV, it fell short of all 14 measured coefficients, typically by a third."}}, "run_times": {"this_property": ["r²SCAN single point, 2 runs (8 atoms): 9 s (36 k-points) and 25 s (128 k-points) on 4 vCPUs.", "r²SCAN single point with band energies (8 atoms, 36 k-points, bands at 100 k-points): 13 s on 16 vCPUs (AMD EPYC).", "r²SCAN single point with band energies, 3 runs (8 atoms, 36 k-points): from 8 s (bands at 10 k-points) to 10 s (bands at 15 k-points) on 4 vCPUs (AMD EPYC), summing to 27 s.", "r²SCAN+SOC single point with band energies, 7 runs (8 atoms, 36 k-points): from 15 s (bands at 7 k-points) to 61 s (bands at 100 k-points) on 16 vCPUs (AMD EPYC), summing to 3.8 min.", "Gaussian-process model of a hybrid's correction to the bands, 3 runs: 2 to 3 s each on 4 vCPUs, summing to 8 s.", "HSE06+SOC single point with band energies, 2 runs (8 atoms, 16 k-points, light settings): 4.4 min (bands at 12 k-points) and 5.7 min (bands at 18 k-points) on 16 vCPUs (AMD EPYC).", "BoltzTraP2, band interpolation and Boltzmann transport (8 atoms, 16 bands, 277 irreducible k-points): 21 s on 4 vCPUs (Intel Xeon).", "BoltzTraP2, band interpolation and search for valleys (8 atoms, 16 bands, 277 irreducible k-points): 13 s on 4 vCPUs (Intel Xeon).", "Together these used 3.9 vCPU-hours."]}}